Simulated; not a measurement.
{"formula": "MnGeAs2", "space_group": "I-42d", "property": "relaxed structure and ground state", "method": {"name": "r²SCAN0", "program": "dft", "in_general": "The crystal is relaxed with density functional theory in a plane-wave PAW code, using r²SCAN0, a hybrid of r²SCAN with a quarter of exact exchange, with spin. DFT starts from a learned potential's guess (PET-MAD or PET-OMat) where that lies near the starting structure, and from the starting structure too where the guess goes far. A few collinear magnetic orders are tried wherever a moment survives, and the relaxation keeps the starting symmetry unless such an order lowers it. All this is at 0 K, for perfectly ordered crystals, without zero-point energy, spin–orbit coupling, a Hubbard U or long-range dispersion forces. Here r²SCAN relaxes each crystal first and searches its magnetic orders. r²SCAN0 then relaxes it again on a coarser k-mesh, and its energy is corrected to the usual mesh by the change that r²SCAN shows between the two. In HSE06, where we tested it, that leaves an error of about 2 meV per atom in an insulator, and up to 20 in a metal. Where both functionals give a crystal no moments and a gap of over 0.15 eV, and r²SCAN shows that the coarser mesh displaces its structure, that is corrected in the same way."}, "values": {"volume_Å3_per_atom": 23.72, "density_g_per_cm3": 4.86, "formation_energy_eV_per_atom": -0.293, "band_gap_eV": 2.6, "least_direct_gap_eV": 2.7, "magnetic_order": "antiferromagnetic", "net_spin_moment_μB_per_formula_unit": 0.0, "largest_atomic_spin_moment_μB": 4.4}, "structure": {"cell": {"a": 5.868, "c": 11.022}, "sites": [["Mn", "4a", 0, 0, 0], ["Ge", "4b", 0, 0, 0.5], ["As", "8d", 0.2714, 0.25, 0.125]], "relaxed_in": "r²SCAN0", "starting_structure": "a calculated one from the Alexandria database", "before_relaxation": {"space_group": "I-42d", "cell": {"a": 5.791, "c": 11.388}, "sites": [["Mn", "4a", 0, 0, 0], ["Ge", "4b", 0, 0, 0.5], ["As", "8d", 0.2445, 0.25, 0.125]]}}, "notes_on_the_results": {"notes": ["Relaxed MnGeAs₂: space group I-42d, 8 atoms in the primitive cell, 23.72 Å³ per atom, 4.86 g/cm³", "Neighbours: Mn has 4 As at 2.57 Å [MnAs₄ tetrahedron, angles 107 to 115°]. Ge has 4 As at 2.42 Å [GeAs₄ tetrahedron]. As has 2 Ge at 2.42 Å and 2 Mn at 2.57 Å.", "Formation energy: −0.293 eV per atom, from antiferromagnetic δ-Mn (space group Im-3m, not its usual form), Ge (space group Fd-3m) and grey As (space group R-3m).", "Magnetism: antiferromagnetic, with no net moment. Spins are opposed in all of the Mn–Mn pairs at 4.03 Å. The spins form alternating (001) layers, 2.8 Å apart. The moments within atomic spheres, whose radii are about 0.4 of each atom's shortest bond and so grow with it, are Mn ±4.40 μB. r²SCAN searched the magnetic orders from six collinear starts, and its best with opposed spins was then relaxed in r²SCAN0, as were parallel spins. In r²SCAN0 it lies 57 meV per Mn below them. In r²SCAN itself, the best order with opposed spins lies 127 meV per Mn below parallel spins. The parallel state has little or no gap there.", "r²SCAN had relaxed the crystal to 23.45 Å³ per atom.", "Band gap (r²SCAN0): 2.60 eV, indirect, from Γ to the zone-boundary point k = (0, 0, 1). The least direct gap is 2.70 eV, at Γ. On this structure r²SCAN's gap is 1.23 eV, and its least direct gap is 1.50 eV. Here k is in the reciprocal axes of the conventional cell."]}, "run_times": {"this_calculation": ["The learned potential PET-OMat, first guess at the structure, which DFT may not use (8 atoms): 14 s on 4 vCPUs (AMD EPYC).", "r²SCAN single point, 11 runs (8 atoms, spin-polarised): from 6 s (32 k-points) to 30 s (432 k-points) on 4 vCPUs (AMD EPYC), summing to 2.8 min.", "r²SCAN single point, 4 runs (16 atoms, spin-polarised, light settings): from 7 s (100 k-points) to 20 s (108 k-points) on 16 vCPUs (AMD EPYC), summing to 49 s.", "r²SCAN relaxation, 2 runs (8 atoms, spin-polarised, 5 steps): 6 s (75 k-points) and 10 s (200 k-points) on 16 vCPUs (AMD EPYC).", "r²SCAN0 single point, 2 runs (8 atoms, 32 k-points, spin-polarised): 34 to 87 s each on 16 vCPUs (AMD EPYC).", "r²SCAN0 single point, 2 runs (8 atoms, 32 k-points, spin-polarised): 91 s to 2.6 min each on 16 vCPUs.", "r²SCAN0 relaxation, 2 runs (8 atoms, 32 k-points, spin-polarised): 50 s (5 steps) and 56 s (4 steps) on 16 vCPUs (AMD EPYC).", "r²SCAN single point with band energies, 2 runs (8 atoms, 200 k-points, spin-polarised): 14 s (bands at 62 k-points) and 14 s (bands at 36 k-points) on 16 vCPUs (Intel Xeon).", "r²SCAN single point with band energies, 2 runs (8 atoms, 200 k-points, spin-polarised): 18 s (bands at 6 k-points) and 25 s (bands at 32 k-points) on 4 vCPUs (AMD EPYC).", "r²SCAN0 single point with band energies (8 atoms, 75 k-points, bands at 5 k-points, spin-polarised): 1.7 min on 16 vCPUs (Intel Xeon).", "Together these used 3.2 vCPU-hours."]}}